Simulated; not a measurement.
{"formula": "TbPO4", "space_group": "I4_1/amd", "property": "how the gap and the moments change with volume and pressure", "method": {"name": "a calculation under pressure, starting from the crystal as relaxed in RPBE", "program": "our DFT code", "run_in": "RPBE", "as_run": ["Our DFT code calculated the response to pressure, in RPBE."], "in_general": "The crystal is held at 2% less and more volume, or 1% if its gap is narrow, with its shape and atoms relaxed, in the ground state's own method and magnetic order. The gap is that method's own, and not a hybrid's. No slope counts where the two sides differ widely, as when another band edge or spin state takes over. Our DFT code or VASP gives each cell's forces, stress, moments and levels. Our DFT code relaxes the atoms, and our own scripts do so for VASP, whose stress they correct for its cutoff. They also choose the cells and take differences.", "caveats": ["Our PAW files hold the 4f electrons of Tb in the core, as those of a trivalent ion, so its 4f moments and levels are left out unless a method treats that shell by name."]}, "notes": ["Our DFT code calculated the response to pressure, in RPBE."], "values": {"gap's_slope_with_the_logarithm_of_the_volume_in_eV": -6.86, "gap's_slope_with_pressure_in_meV_per_GPa": 62.3, "least_direct_gap's_slope_with_the_logarithm_of_the_volume_in_eV": -6.86, "growth_of_the_moments_for_1%_more_volume_in_%": null, "bulk_modulus_under_hydrostatic_pressure_in_GPa": 110}, "structure": {"origin_choice": 2, "cell": {"a": 7.097, "c": 6.113}, "sites": [["Tb", "4a", 0, 0.75, 0.125], ["P", "4b", 0, 0.25, 0.375], ["O", "16h", 0, 0.0778, 0.2152]], "relaxed_in": "RPBE", "starting_structure": "a measured one from the Crystallography Open Database"}, "notes_on_the_results": {"notes": ["Under pressure: with 2% less and more volume (steps of 0.02 in ln V), and the shape and atoms relaxed, the pressure changes by +2.36 and −2.04 GPa, which is a bulk modulus of 110 GPa. Each 1% of volume changes a by 0.45% and c by 0.10%.", "The RPBE gap changes by +139 meV when squeezed and by −136 meV when stretched, so dE/d ln V is −6.86 eV and dE/dP is 62.3 meV per GPa.", "The gap stays direct, so the least direct gap has the same slope."]}, "run_times": {"this_calculation": ["Our DFT code, RPBE relaxation in a fixed cell, 5 runs (12 atoms, 256 k-points): from 9 s (1 step) to 35 s (5 steps) on 4 vCPUs (AMD EPYC), summing to 1.9 min.", "Our DFT code, RPBE single point with band energies, 3 runs (12 atoms, 4×4×4 k-mesh, bands at 38 k-points): 8 to 9 s each on 4 vCPUs (AMD EPYC), summing to 25 s.", "Together these used 9.1 vCPU-minutes."]}}